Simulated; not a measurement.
{"formula": "La2NCl3", "space_group": "Ibam", "property": "Seebeck coefficient against doping and temperature", "of": {"carriers": "holes"}, "method": {"name": "Boltzmann equation at a constant relaxation time, on HSE06's bands with spin–orbit coupling, as our own script fitted them to its levels and r²SCAN's", "program": "The DFT code and BoltzTraP2 26.3.1", "known_error": "In our only tests with gaps over 1 eV in r²SCAN, on three oxides and TiCoSb, whose gaps reach 2.2 eV, it fell short of all 14 measured coefficients, typically by a third."}, "notes": ["BoltzTraP2 interpolated the bands from 129 k-points that symmetry leaves distinct, and misses further points near the edges by about 3 meV.", "Each mass is that of one parabolic band with as many holes and the same conductivity or Seebeck coefficient.", "The values without an axis are for grains of all orientations side by side.", "While one sign of carrier conducts, the coefficient depends on how the relaxation time changes with energy, and not on its length. The second set of values has scattering in proportion to the density of states, which in doped crystals missed measurements by more, nearly always falling short, and sometimes had the wrong sign.", "Doping only moves the Fermi level in the static crystal's bands, which is crude at 10²¹ per cm³. Phonon drag and polarons are left out, and whether the crystal can be so doped or so heated isn't calculated.", "The remaining notes are on the crystal's structure and ground state.", "The gap of a halide in r²SCAN is typically 25 to 35% too narrow, by our tests."], "caution": "Some of these results are doubtful; see the notes after them.", "structure": {"cell": {"a": 6.946, "b": 13.829, "c": 6.171}, "sites": [["La", "8j", 0.177, 0.0937, 0], ["N", "4a", 0, 0, 0.25], ["Cl", "4b", 0.5, 0, 0.25], ["Cl", "8j", 0.1886, 0.8031, 0]], "relaxed_in": "r²SCAN", "starting_structure": "a calculated one from the Materials Project"}, "values": {"net_doping_per_cm3": [1e+18, 1e+19, 1e+20, 1e+21], "seebeck_coefficient_microvolt_per_K": {"300 K": [614, 419, 241, 118], "600 K": [760, 562, 366, 187], "900 K": [813, 615, 417, 224]}, "seebeck_coefficient_with_scattering_by_density_of_states_microvolt_per_K": {"300 K": [504, 307, 122, -9], "600 K": [641, 443, 248, 76], "900 K": [717, 519, 322, 138]}, "seebeck_coefficient_by_axis_microvolt_per_K": {"a": {"300 K": [595, 399, 221, 107], "600 K": [745, 547, 352, 176], "900 K": [798, 600, 402, 210]}, "b": {"300 K": [600, 404, 223, 98], "600 K": [748, 550, 355, 181], "900 K": [813, 614, 417, 228]}, "c": {"300 K": [672, 476, 300, 148], "600 K": [788, 589, 392, 200], "900 K": [826, 627, 429, 232]}}, "conductivity_over_relaxation_time_1e18_per_ohm_m_s": {"300 K": [0.013, 0.12, 1.1, 7.1], "600 K": [0.0063, 0.063, 0.61, 5.1], "900 K": [0.0044, 0.044, 0.43, 3.9]}, "conductivity_over_relaxation_time_by_axis_1e18_per_ohm_m_s": {"a": {"300 K": [0.013, 0.13, 1.2, 6.2], "600 K": [0.0059, 0.059, 0.57, 4.5], "900 K": [0.0038, 0.038, 0.38, 3.3]}, "b": {"300 K": [0.016, 0.15, 1.4, 7.4], "600 K": [0.0069, 0.069, 0.67, 5.3], "900 K": [0.0047, 0.047, 0.46, 4.1]}, "c": {"300 K": [0.0084, 0.084, 0.82, 7.7], "600 K": [0.0062, 0.062, 0.61, 5.6], "900 K": [0.0047, 0.047, 0.47, 4.4]}}, "fermi_level_below_the_valence_band_top_eV": {"300 K": [-0.11, -0.05, 0.01, 0.09], "600 K": [-0.32, -0.2, -0.08, 0.05], "900 K": [-0.56, -0.38, -0.2, -0.01]}, "conductivity_mass_in_electron_masses": {"300 K": [2.3, 2.3, 2.5, 4.0], "600 K": [4.5, 4.5, 4.6, 5.5], "900 K": [6.4, 6.4, 6.5, 7.1]}, "seebeck_mass_in_electron_masses": {"300 K": [2.6, 2.6, 2.9, 4.4], "600 K": [3.9, 3.9, 4.0, 4.3], "900 K": [4.0, 4.0, 4.0, 3.9]}, "highest_power_factor_over_relaxation_time_1e10_W_per_m_K2_s": {"300 K": 10, "600 K": 18, "900 K": 20}, "doping_at_that_power_factor_per_cm3": {"300 K": 8e+20, "600 K": 1e+21, "900 K": 1e+21}, "seebeck_coefficient_at_that_power_factor_microvolt_per_K": {"300 K": 129, "600 K": 187, "900 K": 224}, "gap_of_these_bands_eV": 4.46}, "ground_state": {"method": "r²SCAN", "program": "dft", "energy_above_hull_meV_per_atom": 0, "magnetic_order": "none"}, "notes_on_the_results": {"notes": ["The bands are r²SCAN's, corrected by a fit to HSE06's own levels at 52 k-points. Near the edges the fit misses a point that is left out of it by about 10 meV, on average.", "The bands have a gap of 4.46 eV, against a gap of 3.76 eV in r²SCAN with spin–orbit coupling. HSE06 places f bands only roughly, so these results would be unreliable if the narrow f bands of La lay near a band edge, which this calculation doesn't tell.", "Within 0.3 eV of their top, the valence bands have maxima at Γ (one valley), at the zone-boundary point k = (0.5, 0.5, 0) (one valley, 0.08 eV lower), at a point near k = (0.22, 0, 0) (2 valleys, 0.13 eV lower), at a point near k = (0, 0, 0.53) (2 valleys, 0.15 eV lower) and further off at other points. Here k is in the reciprocal axes of the conventional cell. Valleys with a barrier of under 15 meV between them count as one.", "The highest power factor is sought among the dopings of 10¹⁷ to 10²¹ per cm³ that give the coefficient the carriers' own sign, and leave the Fermi level within 0.5 eV of the gap. At 600 and 900 K it is still rising at one of those limits.", "The remaining notes are on the crystal's structure and ground state.", "Learned potentials relaxed some other structures of this formula and put them higher, and DFT didn't calculate them, so one may still be lower."]}, "run_times": {"this_property": ["r²SCAN+SOC single point with band energies, 6 runs (12 atoms, 32 k-points): from 10 s (bands at 5 k-points) to 58 s (bands at 80 k-points) on 16 vCPUs (Intel Xeon), summing to 2.4 min.", "Gaussian-process model of a hybrid's correction to the bands, 4 runs: 1 to 2 s each on 4 vCPUs, summing to 5 s.", "HSE06+SOC single point with band energies, 3 runs (12 atoms, 16 k-points, light settings): from 2.2 min (bands at 14 k-points) to 2.9 min (bands at 18 k-points) on 16 vCPUs (Intel Xeon), summing to 7.8 min.", "BoltzTraP2, band interpolation and Boltzmann transport (12 atoms, 12 bands, 129 irreducible k-points): 4 s on 4 vCPUs (AMD EPYC).", "BoltzTraP2, band interpolation and search for valleys (12 atoms, 12 bands, 129 irreducible k-points): 2 s on 4 vCPUs (AMD EPYC).", "Together these used 2.8 vCPU-hours."]}}